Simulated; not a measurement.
{"property": "capture of carriers at a defect's level", "host": "monoclinic HfO₂", "formula": "HfO2", "space_group": "P2_1/c", "defect": "Si on a site of Hf next to an interstitial H", "symbol": "Si_Hf–H_i", "level": "(+1/0)", "series": ["Capture at the levels of Si_Hf–H_i in monoclinic HfO₂", "Capture at the (+1/0) level of Si_Hf in monoclinic HfO₂, alone and with a neighbouring defect", "Capture at the (+1/0) level of H_i in monoclinic HfO₂, alone and with a neighbouring defect"], "method": "Every value is calculated by DFT, and not measured, in our plane-wave PAW DFT code. Each is under its method's name: the screened hybrid HSE06; DD-r²SCAN, which is r²SCAN with a share of 1/ε∞ = 0.22 of unscreened exact exchange; the middle-range hybrid HISS; or plain r²SCAN, whose gap is too narrow. The cell has 144 sites, on r²SCAN's lattice, with one mean-value k-point and smooth cutoffs centred on 510 eV (HSE06 and HISS) and 540 eV (DD-r²SCAN and r²SCAN). Each charge's start came from a search of many sites, shapes and spins in r²SCAN and HSE06, on an earlier build. HSE06 relaxed those starts. To find two states that a downhill path joins, one charge's structure is then given the other charge and relaxed. Each method relaxed both states at those spins, and followed each along the line through the minima, with closed shells kept unpolarised. Lower electronic states were searched for at both minima's structures, and not at the other points. The points take a looser SCF tolerance than the default, which moved a test's energy by under 0.2 meV. Where the carrier leaves its orbital on the defect, the difference of the two curves is extended as a straight line. Levels have Kumagai and Oba's correction (Phys. Rev. B 89, 195205), and count from that method's own band edges. The ions beyond the cell are added, as a second vibration that a point charge displaces, to the relaxation energies, Huang–Rhys factors, light, barriers and cross-sections. Cross-sections follow Alkauskas, Yan and Van de Walle (Phys. Rev. B 90, 075202), on each method's anharmonic curves. All take HSE06's electron–phonon coupling with the bands within 26 meV of the edge, uncorrected for the cell's charge, and a point charge's Sommerfeld factor at HSE06's harmonic mean mass. That analysis is by our own code. There is no spin–orbit coupling, dispersion term, vibrational entropy or narrowing of the gap by vibrations.", "lab_check": {"result": "This kind missed most of the marks that were set before it was compared with measurements. Only its levels passed. The figures are HSE06's, mostly for Si, Ge and GaN, and no gate oxide or silicon nitride was checked.", "levels": "Passed in HSE06 and DD-r²SCAN, and missed in the other two. 55 of 57 were found, and missed by 0.13 eV on average (10% of the gap), and by up to 0.67. DD-r²SCAN's missed by 0.13, HISS's by 0.18 and r²SCAN's by 0.28. Differences within a host missed by 0.14 eV, which is 90% of their mean size, though those over 0.2 eV had the right sign in 93% of pairs. The only three in oxides (Ga₂O₃ and ZnO) were all about 0.4 eV too shallow (34 to 71% of their depth). HSE06's gaps of GaN and AlN are 8% too narrow, and the other hybrids' 5 to 16% too wide. Oxides' gaps may be further off.", "relaxation_energies": "Missed. 20 were too large by 0.17 eV on average (53% of the measured mean), as an offset and not a factor, and the other hybrids' were larger still. In GaN about 0.07 eV of that comes from how the measured ones are defined. Changes within a host were good to 28%, and those over 0.1 eV had the right sign in 96% of pairs. Ten phonon energies were 37% too low, largely as they leave out the ions beyond the cell.", "light": "Missed. All 16 energies were too low, by 0.45 eV on average (17%; DD-r²SCAN's missed by 12% and HISS's by 11%) and by up to 1.3 in ZnO, though changes over 0.2 eV within a host all had the right sign. Ten widths in GaN were within 11% on average, but their order was unreliable.", "cross_sections": "Missed badly. 30 of 44 got a value. The 16 that release under three times their relaxation energy were off by a median factor of 10, and by up to 10⁵. The other 14 were off by a median factor of about 6,000, and by up to 10¹⁰ or more, nearly all too low, as were all 7 at attractive centres.", "barriers": "Missed. The cross-sections' own had a value for only 11, which missed by 0.02 eV on average, or as much as their size. Of the 16 classical barriers on the curves, 8 were under 0.1 eV, and the rest were 0.12 to 2.3 eV. So a high barrier or a small cross-section here doesn't show that the real capture is slow."}, "known_error": "A random sample, of 69 levels of 25 defects, was repeated in HSE06 in a cell about twice as large, at one k-point. In gaps over 2 eV the levels moved by 0.3% of the gap on average, the relaxation energies by 1.5% of their mean and the barriers by 5% of theirs. In narrower gaps those were 1.3%, 7% and 27%, the last mostly in a few cases. Cross-sections typically moved under twofold, but at worst by over 10⁵ (in Ge). By the later, fuller set of those repeats, about one in nine distances between the minima, and one in seven Huang–Rhys factors, moved by 10% or more. Searching 26 crossings in all coordinates changed their barriers by about 20% of their mean, and lowered 5 by over 0.1 eV. In a small cell, VASP's HSE06 repeated 172 sums of the two relaxation energies to 0.3% of their mean in the wider gaps, and to 0.5% in the narrower. In one more it ended in another electronic state, and was 55% higher. A barrier that rests on an extended curve is rough. Searching 61 defects again, with three times the random moves, found a lower state at 7 of their 183 stable charges (4%).", "definitions": "Q is the mass-weighted distance along the straight line from the higher charge's minimum (x = 0) to the lower's (x = 1). A charge's relaxation energy is its energy at the other's structure above its own minimum. Its phonon energy is from the cell's curvature along Q about that minimum, and its Huang–Rhys factor counts the phonons in its relaxation. A barrier on the curves is the least classical energy at which the two states meet, with the carrier at its band's edge. Tunnelling or a crossing off the line can make a real activation energy far lower, and a repulsive centre's field adds to it. Marcus's is (released − λ)²/4λ, for the mean relaxation energy λ, where the two are within twofold. A capture is inverted if it releases more than the final charge's relaxation energy. Light's energies are vertical ones, between the level and that band's edge. They're given where they lie in the gap and both charges keep the carrier on the defect, and don't show that it glows. A width is at half height, for a Gaussian. It takes one vibration along the line for all those in the cell, and so is narrower than they would give wherever soft and stiff ones both take part. A cross-section is for direct capture by many phonons alone, into one final structure, and is the coefficient over √(3kT/m), with the density-of-states mass. It leaves out capture through excited or hydrogen-like states, other vibrations, Auger capture and light, so a real one can be far larger. The carrier is taken to be in its band, though many oxides trap holes by themselves. A host's atom between the sites, with an empty site beside it, has sometimes just swung aside by about 1 Å, with its bonds whole. A small v is a vacancy.", "notes_with_values_in_HSE06_unless_they_name_another_method": ["In this host HSE06 traps a hole with no defect, about 0.11 eV from its band's edge. So a defect binds one only by as much as its level is deeper than that.", "Some of these results are doubtful; see the notes after them."], "band_gap_eV": {"HSE06": 5.72, "DD-r²SCAN": 6.58, "HISS": 6.58, "r²SCAN": 4.59}, "level_above_valence_band_eV": {"HSE06": 4.56, "DD-r²SCAN": 4.95, "HISS": 5.23, "r²SCAN": 3.63}, "distance_between_the_minima_u½Å": {"HSE06": 5.16, "DD-r²SCAN": 5.43, "HISS": 5.42, "r²SCAN": 5.06}, "longest_move_of_an_atom_Å": {"HSE06": 0.6, "DD-r²SCAN": 0.61, "HISS": 0.61, "r²SCAN": 0.62}, "part_of_each_relaxation_energy_from_ions_beyond_the_cell_eV": 0.28, "states": [{"charge": 1, "net_spin_μB": 0, "structure_in_HSE06": "One Si lies 0.85 Å from a 7-fold site of Hf, with 4 O at 1.62 to 1.69 Å. One H lies between the sites, with 1 O at 0.98 Å. Those two atoms are 2.27 Å apart.", "relaxation_energy_eV": {"HSE06": 2.96, "DD-r²SCAN": 3.1, "HISS": 3.26, "r²SCAN": 2.71}, "phonon_energy_meV": {"HSE06": 54, "DD-r²SCAN": 57, "HISS": 58, "r²SCAN": 54}, "Huang_Rhys_factor": {"HSE06": 53.0, "DD-r²SCAN": 53.0, "HISS": 55.0, "r²SCAN": 48.0}}, {"charge": 0, "net_spin_μB": 1, "structure_in_HSE06": "One Si lies 0.76 Å from a 7-fold site of Hf, with 3 O at 1.63 to 1.66 Å and 1 H at 1.90 Å. One H lies between the sites, with 1 O at 1.00 Å. Those two atoms are 1.90 Å apart.", "relaxation_is_a_rough_one_from_an_extended_curve_in": "HSE06, DD-r²SCAN, HISS and r²SCAN", "relaxation_energy_eV": {"HSE06": 2.31, "DD-r²SCAN": 2.58, "HISS": 2.71, "r²SCAN": 2.09}, "phonon_energy_meV": {"HSE06": 30, "DD-r²SCAN": 31, "HISS": 31, "r²SCAN": 30}, "Huang_Rhys_factor": {"HSE06": 70.0, "DD-r²SCAN": 78.0, "HISS": 81.0, "r²SCAN": 63.0}}], "electron_capture": {"reaction": "Si_Hf–H_i(+1) + e⁻ → Si_Hf–H_i(0)", "centre": "attractive", "energy_released_eV": {"HSE06": 1.16, "DD-r²SCAN": 1.63, "HISS": 1.35, "r²SCAN": 0.95}, "barrier_rests_on_an_extended_curve_in": "HSE06, DD-r²SCAN, HISS and r²SCAN", "Marcus's_barrier_eV": {"HSE06": 0.21, "DD-r²SCAN": 0.13, "HISS": 0.22, "r²SCAN": 0.22}, "absorbed_light_that_frees_the_carrier_eV": {"HSE06": 4.12, "DD-r²SCAN": 4.73, "HISS": 4.61, "r²SCAN": 3.67}, "doubts_on_the_cross_section": "An attractive centre often captures much faster through its hydrogen-like states.", "direct_multiphonon_cross_section_at_300_K_cm²": {"HSE06": 5.7e-18, "DD-r²SCAN": 2e-16, "HISS": 8.2e-19, "r²SCAN": 1.9e-18}, "its_range_among_the_hybrids_in_decades": 2.4, "in_HSE06": {"coupling_eV_per_u½Å": 0.011, "coupling_taken_at": "Si_Hf–H_i(0)", "Sommerfeld_factor_at_300_K": 10.0, "coefficient_at_300_K_cm³_per_s": 5.3e-11, "cross_section_cm²": {"150 K": 8.8e-20, "450 K": 4.9e-17}, "its_activation_energy_near_300_K_eV": 0.16}}, "hole_capture": {"reaction": "Si_Hf–H_i(0) + h⁺ → Si_Hf–H_i(+1)", "centre": "neutral", "energy_released_eV": {"HSE06": 4.56, "DD-r²SCAN": 4.95, "HISS": 5.23, "r²SCAN": 3.63}, "barrier_on_the_curves_eV": {"DD-r²SCAN": "not found, as the level stops moving", "HISS": "not found, as the level stops moving"}, "Marcus's_barrier_eV": {"HSE06": 0.35, "DD-r²SCAN": 0.39, "HISS": 0.42, "r²SCAN": 0.16}, "emitted_light_eV": {"HSE06": 1.6, "DD-r²SCAN": 1.85, "HISS": 1.97, "r²SCAN": 0.92}, "its_width_at_0_K_eV": {"HSE06": 0.51, "DD-r²SCAN": 0.5, "HISS": 0.51, "r²SCAN": 0.49}, "direct_multiphonon_cross_section_at_300_K_cm²": {"HSE06": 9.8e-23, "r²SCAN": 1.3e-18}, "in_HSE06": {"coupling_eV_per_u½Å": 0.023, "coupling_taken_at": "Si_Hf–H_i(0)", "Sommerfeld_factor_at_300_K": 1.0, "coefficient_at_300_K_cm³_per_s": 6.4e-16, "cross_section_cm²": {"150 K": 1.7e-23, "450 K": 6.9e-22}, "its_activation_energy_near_300_K_eV": 0.1}}, "agreement_between_methods": {"the_level_lies": {"in the gap's upper half": "HSE06, DD-r²SCAN, HISS and r²SCAN"}, "the_lower_barrier_on_the_curves_is": {"the electron's": "HSE06", "neither, within 0.05 eV or both too high": "r²SCAN"}, "the_electron's_capture_is": {"not inverted": "HSE06, DD-r²SCAN, HISS and r²SCAN"}, "the_hole's_capture_is": {"inverted": "HSE06, DD-r²SCAN, HISS and r²SCAN"}, "range_of_λ_among_the_hybrids_as_percent_of_its_mean": 13}, "atoms_in_HSE06": {"orbital_that_takes_the_carrier": "By Löwdin's projections at x = 0.5 and one k-point, which can make like atoms differ, it has 48% on Si1 (mostly p), 9% on O4 (mostly p) and 7% on O5 (mostly p), and 2% on the half of the atoms that is furthest from the defect.", "bonds_and_near_distances_that_change_most_Å_from_+1_to_0": ["O5–Si1 1.686 → 2.545", "Hf4–O4 2.481 → 2.131", "Hf1–H1 2.566 → 2.909", "Hf6–O5 2.511 → 2.177", "Hf3–O5 2.395 → 2.150", "Hf5–O5 2.290 → 2.093"], "columns": "atom | place at x = 0, in Å from the defect's middle | move to x = 1, in Å | moments at x = 0 and 1, in μB | Bader charges likewise", "nearest_atoms": ["Si1 | 0.17 -0.92 0.64 | 0.20 0.26 -0.19 | 0.00 0.45 | 3.28 2.57", "H1 | -0.17 0.92 -0.64 | -0.45 -0.40 -0.02 | 0.00 0.10 | 0.63 0.49", "O1 | -0.92 1.16 -1.24 | -0.10 0.00 -0.07 | 0.00 0.09 | -1.37 -1.31", "O2 | 0.80 -1.94 -0.45 | 0.08 0.04 -0.01 | 0.00 0.05 | -1.55 -1.55", "O3 | 0.69 -1.30 2.15 | -0.14 0.21 -0.12 | 0.00 0.03 | -1.53 -1.54", "O4 | 1.04 0.47 0.47 | 0.48 0.07 -0.02 | 0.00 0.08 | -1.57 -1.53", "O5 | -1.42 -1.36 0.99 | -0.45 -0.21 0.26 | 0.00 0.04 | -1.56 -1.39", "O6 | -1.50 1.32 1.46 | 0.03 -0.04 -0.05 | 0.00 0.03 | -1.36 -1.37", "O7 | 1.82 1.52 -2.11 | 0.03 0.02 -0.02 | 0.00 0.00 | -1.36 -1.36", "O8 | 0.86 3.26 -0.54 | 0.00 -0.02 0.01 | 0.00 0.00 | -1.36 -1.36", "Hf1 | 0.14 2.67 -2.49 | 0.02 -0.01 0.03 | 0.00 0.01 | 2.77 2.77", "Hf2 | -2.51 2.22 -0.20 | -0.03 0.00 -0.01 | 0.00 0.01 | 2.79 2.78", "Hf3 | -0.73 -2.65 2.88 | -0.05 0.07 -0.08 | 0.00 0.01 | 2.77 2.78", "Hf4 | 2.59 2.24 -0.31 | 0.02 -0.02 0.04 | 0.00 0.01 | 2.79 2.79", "Hf5 | -2.46 -2.93 -0.32 | -0.01 0.03 0.07 | 0.00 0.01 | 2.79 2.78", "Hf6 | -2.92 0.12 2.35 | 0.03 -0.08 -0.04 | 0.00 0.01 | 2.77 2.78"]}, "curves_in_HSE06": {"columns": "x | Q in u½Å | the cell's energy in eV above its own minimum, of Si_Hf–H_i(+1) | of Si_Hf–H_i(0). Brackets mark a point that the curve leaves out, as one charge's electrons are changing their state there or before it, and a dash one that wasn't obtained.", "points": ["-0.41 | -2.09 | 2.656 | (3.788)", "-0.32 | -1.65 | 1.448 | (2.583)", "-0.23 | -1.17 | 0.634 | (1.771)", "-0.15 | -0.78 | 0.248 | (1.387)", "0.00 | 0.00 | 0.000 | (1.138)", "0.17 | 0.86 | 0.193 | (1.218)", "0.33 | 1.72 | 0.619 | 0.952", "0.50 | 2.58 | 1.133 | 0.590", "0.67 | 3.44 | 1.660 | 0.283", "0.83 | 4.30 | 2.172 | 0.076", "1.00 | 5.16 | 2.675 | 0.000", "1.23 | 6.35 | 3.418 | 0.171", "1.42 | 7.35 | 4.175 | 0.622", "1.62 | 8.37 | 5.153 | 1.413", "1.83 | 9.43 | 6.448 | 2.602"]}, "host_crystal": {"primitive_cell_Å": ["5.1136 0.0000 -0.0068", "0.0000 5.1816 0.0000", "-0.8647 0.0000 5.2237"], "supercell_matrix": [[-1, 2, -1], [1, 2, 1], [2, -1, -1]], "nearest_image_Å": 12.4, "means_over_directions_in_r²SCAN": {"optical_permittivity": 4.55, "static_permittivity": 17.6, "mean_longitudinal_optical_phonon_meV": 83}, "masses_of_one_band_and_valley_in_HSE06": {"electron": {"density_of_states": 1.6, "harmonic_mean": 1.3}, "hole": {"density_of_states": 3.1, "harmonic_mean": 2.7}}}, "notes_on_the_results": {"notes_with_values_in_HSE06_unless_they_name_another_method": ["Si_Hf–H_i(0) is never the lowest charge (a negative U), by at least 1.09 eV: +1 and -1 are equal at 3.48 eV from the valence band's edge.", "When the lowest Si_Hf–H_i(+1) was given an electron, it relaxed to a state 0.83 eV above the lowest Si_Hf–H_i(0).", "In HSE06, DD-r²SCAN, HISS and r²SCAN an atom moves by over 0.6 Å, so one straight vibration describes the change only roughly.", "In DD-r²SCAN and HISS the level stops moving along the line before it reaches the valence band. An excited state, which an extended curve may follow, or other motions could still take it there, so this doesn't show that holes are captured slowly."]}, "run_times": ["HSE06 relaxation and search for lower electronic states in our DFT code, 4 runs (145 atoms): 29 to 45 s each on one H100.", "HSE06 in our DFT code: both charges' relaxations, the points of both curves, and the searches for lower electronic states (145 atoms): 266 s on one H100.", "HSE06 relaxation of the perfect supercell, and band edges in the primitive cell, in our DFT code (144 atoms): 19 s on one H200.", "HSE06 electron–phonon couplings with the band edges in our DFT code (145 atoms): 113 s on one H100.", "DD-r²SCAN in our DFT code: both charges' relaxations, the points of both curves, and the searches for lower electronic states (145 atoms): 328 s on one H100.", "DD-r²SCAN relaxation of the perfect supercell, and band edges in the primitive cell, in our DFT code (144 atoms): 17 s on one H200.", "HISS in our DFT code: both charges' relaxations, the points of both curves, and the searches for lower electronic states (145 atoms): 321 s on one H100.", "HISS relaxation of the perfect supercell, and band edges in the primitive cell, in our DFT code (144 atoms): 49 s on one H200.", "r²SCAN in our DFT code: both charges' relaxations, the points of both curves, and the searches for lower electronic states (145 atoms): 1,419 s on 32 vCPUs (AMD EPYC 9755).", "r²SCAN relaxation of the perfect supercell, and band edges in the primitive cell, in our DFT code (144 atoms): 20 s on 32 vCPUs (AMD EPYC)."]}